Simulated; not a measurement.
{"formula": "Ge3F8", "space_group": "P2_1/c", "property": "phonon spectrum", "method": {"name": "harmonic phonons by finite displacements in r²SCAN+rVV10", "program": "The DFT code for the forces and phonopy 4.13 for the interpolation, with our own scripts for the force constants and sums", "known_error": "In our tests of r²SCAN on insulators without moments, the highest optical frequency at Γ, without any longitudinal shift, was typically 1.3% from the measured one (91 crystals) and the entropy at 298 K 1.2% (62), with nine in ten within about 6 and 4%, but one soft polar mode was 30% too low."}, "notes": ["The force constants are from frozen waves at 10 distinct wavevectors, on a superlattice that is at least 14 Å across.", "The LO–TO splitting is from Born charges and ε∞ found by perturbation theory with r²SCAN.", "The optical frequencies at Γ are without the shift of the longitudinal modes.", "The sums over the modes are given whether or not the crystal survives to each temperature, and leave out anharmonicity and thermal expansion.", "An instability between the calculated wavevectors could be missed, as could a weak one to a uniform strain.", "The Debye temperature is that of a Debye spectrum with the same mean frequency, and can lie far from the usual one, which rests on the sound waves.", "The dispersion's lines are in the reciprocal axes of the conventional cell, and run from Γ up to the wave that doubles the primitive cell. A point with * is interpolated, which is least sure for the lowest branches, and can make a real mode imaginary. At ζ = 0 the longitudinal modes have their shift for that direction.", "Wavevectors q are in the reciprocal axes of the conventional cell.", "The remaining notes are on the crystal's structure and ground state.", "The gap of a halide in r²SCAN+rVV10 is typically 25 to 35% too narrow, by our tests."], "structure": {"cell": {"a": 4.86, "b": 5.038, "c": 12.606, "beta": 111.89}, "sites": [["Ge", "2a", 0, 0, 0], ["Ge", "4e", 0.3748, 0.0926, 0.3317], ["F", "4e", 0.0159, 0.5602, 0.3623], ["F", "4e", 0.219, 0.6952, 0.0584], ["F", "4e", 0.3317, 0.1867, 0.0375], ["F", "4e", 0.4127, 0.0799, 0.752]], "relaxed_in": "r²SCAN+rVV10", "starting_structure": "a calculated one from the Materials Project"}, "values": {"has_imaginary_modes": false, "highest_frequency_cm-1": 679, "optical_frequencies_at_gamma_cm-1": [48, 53, 59, 69, 79, 86, 97, 99, 102, 108, 117, 121, 129, 134, 136, 145, 163, 166, 167, 180, 191, 194, 197, 204, 210, 214, 221, 235, 248, 254, 256, 272, 279, 284, 290, 307, 308, 309, 316, 324, 330, 337, 343, 345, 352, 353, 356, 359, 370, 417, 431, 434, 450, 478, 500, 515, 538, 596, 623, 624, 626, 633, 650], "highest_longitudinal_frequency_at_gamma_cm-1": 679, "frequencies_at_zone_boundary_cm-1": {"q = (0, 0, 1/2)": [28, 28, 34, 34, 56, 56, 74, 74, 91, 91, 97, 97, 122, 122, 133, 133, 141, 141, 160, 160, 174, 174, 193, 193, 196, 196, 206, 206, 218, 218, 244, 244, 268, 268, 277, 277, 288, 288, 308, 308, 314, 314, 328, 328, 343, 343, 351, 351, 358, 358, 369, 369, 424, 424, 457, 457, 496, 496, 526, 526, 625, 625, 628, 628, 655, 655], "q = (1/2, 0, 0)": [41, 45, 51, 60, 62, 70, 77, 86, 86, 98, 103, 106, 107, 111, 119, 129, 134, 136, 145, 163, 163, 166, 167, 186, 191, 192, 205, 210, 210, 216, 230, 238, 257, 257, 273, 281, 284, 290, 303, 308, 315, 320, 341, 343, 343, 343, 345, 349, 355, 356, 367, 368, 401, 421, 441, 457, 483, 500, 517, 540, 598, 607, 628, 629, 655, 672], "q = (1/2, 0, 1/2)": [50, 50, 61, 61, 64, 64, 75, 75, 91, 91, 101, 101, 110, 110, 124, 124, 143, 143, 154, 154, 162, 162, 181, 181, 190, 190, 206, 206, 214, 214, 230, 230, 258, 258, 278, 278, 287, 287, 304, 304, 318, 318, 342, 342, 344, 344, 347, 347, 355, 355, 367, 367, 409, 409, 459, 459, 479, 479, 534, 534, 603, 603, 630, 630, 662, 662], "q = (0, 1/2, 1/2)": [54, 54, 56, 56, 65, 65, 86, 86, 94, 94, 100, 100, 103, 103, 136, 136, 137, 137, 161, 161, 167, 167, 194, 194, 198, 198, 209, 209, 225, 225, 230, 230, 255, 255, 284, 284, 294, 294, 310, 310, 321, 321, 323, 323, 332, 332, 345, 345, 386, 386, 394, 394, 410, 410, 460, 460, 504, 504, 511, 511, 603, 603, 620, 620, 654, 654], "q = (0, 1/2, 0)": [56, 56, 60, 60, 65, 65, 83, 83, 90, 90, 101, 101, 107, 107, 136, 136, 138, 138, 159, 159, 166, 166, 193, 193, 200, 200, 210, 210, 218, 218, 234, 234, 260, 260, 274, 274, 302, 302, 308, 308, 319, 319, 323, 323, 332, 332, 345, 345, 385, 385, 395, 395, 412, 412, 459, 459, 489, 489, 528, 528, 605, 605, 621, 621, 650, 650], "q = (1/2, 1/2, 0)": [56, 56, 72, 72, 75, 75, 88, 88, 92, 92, 108, 108, 110, 110, 122, 122, 137, 137, 160, 160, 164, 164, 192, 192, 197, 197, 212, 212, 214, 214, 228, 228, 257, 257, 272, 272, 292, 292, 308, 308, 317, 317, 334, 334, 337, 337, 342, 342, 377, 377, 382, 382, 416, 416, 456, 456, 501, 501, 515, 515, 605, 605, 621, 621, 640, 640], "q = (1/2, 1/2, 1/2)": [59, 59, 61, 61, 71, 71, 91, 91, 104, 104, 106, 106, 107, 107, 121, 121, 137, 137, 159, 159, 165, 165, 193, 193, 197, 197, 212, 212, 218, 218, 227, 227, 254, 254, 276, 276, 291, 291, 305, 305, 319, 319, 334, 334, 336, 336, 341, 341, 377, 377, 382, 382, 418, 418, 452, 452, 499, 499, 522, 522, 602, 602, 621, 621, 640, 640]}, "dispersion_cm-1": {"(ζ, 0, 0)": {"ζ = 0": [0, 0, 0, 48, 53, 68, 69, 79, 86, 97, 102, 108, 109, 117, 129, 135, 136, 145, 148, 163, 167, 180, 187, 193, 194, 197, 204, 209, 220, 221, 239, 254, 255, 256, 272, 279, 284, 290, 307, 308, 316, 319, 330, 334, 343, 345, 346, 352, 356, 359, 370, 375, 417, 431, 434, 450, 478, 500, 538, 553, 596, 623, 624, 626, 650, 679], "ζ = 1/4*": [30, 39, 44, 49, 59, 68, 70, 77, 92, 96, 97, 100, 111, 113, 126, 131, 139, 141, 155, 158, 163, 168, 185, 191, 191, 193, 205, 206, 216, 218, 233, 238, 255, 259, 274, 279, 288, 289, 303, 311, 311, 321, 338, 338, 343, 344, 348, 351, 353, 353, 370, 371, 407, 424, 453, 455, 477, 481, 528, 555, 596, 615, 625, 635, 655, 667], "ζ = 1/2": [41, 45, 51, 60, 62, 70, 77, 86, 86, 98, 103, 106, 107, 111, 119, 129, 134, 136, 145, 163, 163, 166, 167, 186, 191, 192, 205, 210, 210, 216, 230, 238, 257, 257, 273, 281, 284, 290, 303, 308, 315, 320, 341, 343, 343, 343, 345, 349, 355, 356, 367, 368, 401, 421, 441, 457, 483, 500, 517, 540, 598, 607, 628, 629, 655, 672]}, "(0, ζ, 0)": {"ζ = 0": [0, 0, 0, 49, 53, 59, 69, 79, 97, 99, 101, 108, 117, 121, 121, 134, 135, 136, 145, 163, 166, 167, 180, 191, 197, 198, 207, 209, 214, 221, 235, 248, 254, 256, 272, 284, 290, 296, 307, 309, 316, 324, 326, 337, 343, 345, 351, 353, 356, 359, 370, 417, 420, 431, 434, 450, 478, 515, 538, 549, 596, 624, 626, 633, 636, 662], "ζ = 1/4*": [18, 34, 49, 58, 67, 69, 71, 86, 90, 96, 98, 108, 109, 118, 129, 129, 135, 140, 148, 164, 164, 168, 184, 190, 197, 201, 205, 210, 216, 228, 229, 236, 258, 259, 278, 281, 293, 297, 306, 311, 318, 324, 328, 331, 336, 337, 343, 346, 375, 378, 380, 414, 415, 427, 431, 468, 481, 486, 540, 540, 597, 621, 622, 625, 642, 657], "ζ = 1/2": [56, 56, 60, 60, 65, 65, 83, 83, 90, 90, 101, 101, 107, 107, 136, 136, 138, 138, 159, 159, 166, 166, 193, 193, 200, 200, 210, 210, 218, 218, 234, 234, 260, 260, 274, 274, 302, 302, 308, 308, 319, 319, 323, 323, 332, 332, 345, 345, 385, 385, 395, 395, 412, 412, 459, 459, 489, 489, 528, 528, 605, 605, 621, 621, 650, 650]}, "(0, 0, ζ)": {"ζ = 0": [0, 0, 0, 48, 53, 69, 69, 79, 86, 97, 102, 108, 117, 119, 129, 135, 136, 145, 159, 163, 167, 180, 188, 194, 197, 198, 204, 209, 217, 221, 240, 254, 256, 272, 277, 279, 284, 290, 307, 308, 310, 316, 325, 330, 343, 345, 351, 352, 356, 359, 368, 370, 417, 431, 450, 474, 478, 500, 520, 538, 623, 624, 626, 630, 650, 661], "ζ = 1/4*": [15, 17, 28, 42, 47, 72, 72, 74, 89, 94, 95, 104, 120, 121, 129, 134, 138, 144, 159, 162, 169, 178, 190, 194, 196, 197, 205, 208, 217, 220, 241, 249, 262, 271, 277, 278, 285, 290, 308, 308, 311, 315, 326, 330, 343, 344, 351, 352, 356, 359, 368, 370, 419, 429, 451, 465, 488, 500, 521, 534, 624, 625, 626, 629, 652, 659], "ζ = 1/2": [28, 28, 34, 34, 56, 56, 74, 74, 91, 91, 97, 97, 122, 122, 133, 133, 141, 141, 160, 160, 174, 174, 193, 193, 196, 196, 206, 206, 218, 218, 244, 244, 268, 268, 277, 277, 288, 288, 308, 308, 314, 314, 328, 328, 343, 343, 351, 351, 358, 358, 369, 369, 424, 424, 457, 457, 496, 496, 526, 526, 625, 625, 628, 628, 655, 655]}}, "density_of_states": {"bin_width_cm-1": 40, "percent_of_modes": [1, 9, 11, 8, 9, 9, 6, 9, 11, 5, 3, 3, 3, 2, 0, 6, 3]}, "mean_frequency_cm-1": 278, "mean_frequency_by_element_cm-1": {"Ge": 206, "F": 305}, "debye_temperature_of_the_mean_frequency_K": 533, "widest_gap_cm-1": 30, "branch_groups": [{"branches": 60, "range_cm-1": [0, 566], "kinetic_energy_percent": {"F": 72, "Ge": 28}}, {"branches": 6, "range_cm-1": [596, 679], "kinetic_energy_percent": {"F": 80, "Ge": 20}}], "zero_point_energy_meV_per_atom": 51.7, "vibrational_free_energy_meV_per_atom": {"50 K": 51, "100 K": 49, "200 K": 35, "298 K": 13, "600 K": -93, "1000 K": -292}, "vibrational_entropy_J_per_K_mol_atoms": {"50 K": 2.6, "100 K": 7.8, "200 K": 17.6, "298 K": 25.4, "600 K": 41.2, "1000 K": 53.5}, "isochoric_heat_capacity_J_per_K_mol_atoms": {"50 K": 4.7, "100 K": 10.6, "200 K": 17.7, "298 K": 20.9, "600 K": 23.8, "1000 K": 24.5}, "isochoric_specific_heat_at_298_K_J_per_g_K": 0.621, "mean_on_site_force_constant_N_per_m": {"Ge": 294, "F": 134}, "rms_displacement_along_one_axis_at_298_K_Å": {"Ge": 0.117, "F": 0.132}, "rms_displacement_along_one_axis_at_0_K_Å": {"Ge": 0.045, "F": 0.066}, "rms_displacement_by_axis_at_298_K_Å": {"Ge": {"a": 0.118, "b": 0.118, "c": 0.114}, "F": {"a": 0.14, "b": 0.128, "c": 0.136}}}, "ground_state": {"method": "r²SCAN+rVV10", "program": "dft", "energy_above_hull_meV_per_atom": 0, "magnetic_order": "none"}, "notes_on_the_results": {"notes": ["The zone's boundary is listed only where a wave doubles the cell. The softest mode there has 59% of its kinetic energy on Ge and 41% on F."]}, "run_times": {"this_property": ["r²SCAN+rVV10 single point, 159 runs: from 10 s (22 atoms, 64 k-points) to 54 s (44 atoms, 32 k-points) on 16 vCPUs, summing to 62 min.", "r²SCAN+rVV10 single point, 66 runs (88 atoms, 16 k-points): 23 s to 1.8 min each on 16 vCPUs, summing to 51 min.", "r²SCAN DFPT permittivity and Born charges with their ground state (22 atoms, 32 k-points, further k-points of its own for the field's response): 14 s on 16 vCPUs (AMD EPYC).", "phonopy, phonon spectrum and thermal properties from given force constants (22 atoms): 15 s on 4 vCPUs (Intel Xeon).", "phonopy, phonon density of states from given force constants (22 atoms): 5 s on 4 vCPUs (Intel Xeon).", "phonopy, phonon dispersion from given force constants (22 atoms): 2 s on 4 vCPUs (Intel Xeon).", "Together these used 30 vCPU-hours."]}}